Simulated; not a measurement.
{"formula": "BaPdSn3", "space_group": "I4mm", "property": "Raman spectrum", "method": {"name": "harmonic modes at Γ, from force constants by perturbation theory in r²SCAN", "program": "The DFT code, with our own scripts for the modes and their symmetries", "known_error": "In our tests on 8 metals, half of 23 measured Raman lines were met within 2.1%, but three were 13 to 15% off."}, "notes": ["The lines' areas aren't calculated.", "The k-points can move a metal's low modes far: in our tests a denser mesh raised one by half in one metal, and made a large imaginary one real in another.", "The values leave out spin–orbit coupling."], "caution": "Some of these results are doubtful; see the notes after them.", "values": {"lines_allowed_by_symmetry": 8, "strongest_line_cm-1": null, "strongest_line_percent_of_area": null, "strongest_line_efficiency_1e-9_per_cm_per_sr": null, "total_efficiency_1e-9_per_cm_per_sr": null, "lines": [{"frequency_cm-1": 67, "symmetry": "E", "kinetic_energy_and_motion": "Sn 49%, Pd 33%, Ba 17%"}, {"frequency_cm-1": 85, "symmetry": "A1", "kinetic_energy_and_motion": "Ba 69%, Sn 18%"}, {"frequency_cm-1": 89, "symmetry": "E", "kinetic_energy_and_motion": "Sn 50%, Ba 49%"}, {"frequency_cm-1": 102, "symmetry": "B1", "kinetic_energy_and_motion": "Sn 100%"}, {"frequency_cm-1": 117, "symmetry": "E", "kinetic_energy_and_motion": "Sn 88%"}, {"frequency_cm-1": 149, "symmetry": "A1", "kinetic_energy_and_motion": "Sn 68%, Pd 24%"}, {"frequency_cm-1": 164, "symmetry": "A1", "kinetic_energy_and_motion": "Sn 55%, Pd 45%"}, {"frequency_cm-1": 165, "symmetry": "E", "kinetic_energy_and_motion": "Sn 53%, Pd 47%"}], "optical_modes_by_where_symmetry_allows_them": {"Raman": "B1", "Raman and infrared": "3A1 + 4E"}}, "structure": {"cell": {"a": 4.934, "c": 11.219}, "sites": [["Ba", "2a", 0, 0, 0], ["Pd", "2a", 0, 0, 0.3501], ["Sn", "2a", 0, 0, 0.588], ["Sn", "4b", 0, 0.5, 0.2504]], "relaxed_in": "r²SCAN", "starting_structure": "a calculated one from the Materials Project"}, "ground_state": {"method": "r²SCAN", "program": "dft", "energy_above_hull_meV_per_atom": 0, "magnetic_order": "none"}, "notes_on_the_results": {"notes": ["In r²SCAN the crystal has no gap, so any laser would be in resonance.", "A separate calculation of its harmonic spectrum, by frozen waves, found no imaginary mode at its own wavevectors."]}, "run_times": {"this_property": ["r²SCAN DFPT Γ-point phonons with their ground state (5 atoms, 600 k-points): 2.3 min on 16 vCPUs (AMD EPYC)."]}}